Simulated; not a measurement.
{"formula": "Ni8Pt2Si", "space_group": "C2/m", "property": "Bader charges", "method": {"name": "r²SCAN, with Bader's analysis of the density", "program": "our DFT code", "known_error": "In our tests on over 100 crystals, our DFT code's and VASP's mean charges of an element differed by 0.01 e in the median, and by about 0.3 e at most, in perchlorates, where our DFT code's match a calculation with all the electrons."}, "notes": ["Sites are numbered by element in the order of the structure's list, and are given only where an element's atoms differ by 0.05 e or more.", "A Bader charge is not an oxidation state: in a salt it's usually smaller, and in an alloy it also counts how the atoms share the space.", "Our own script averages the atoms' charges, and gives any maximum of the density on a bond between two like atoms of a non-metal or metalloid to those atoms.", "Electrons between the atoms, as in an electride, count as an atom's unless the density has a maximum there.", "The values leave out spin–orbit coupling.", "The remaining notes are on the crystal's structure and ground state.", "r²SCAN can give a metal moments that are too large, or that the real one lacks, and can choose the wrong order."], "structure": {"cell": {"a": 12.837, "b": 3.609, "c": 5.668, "beta": 106.2}, "sites": [["Ni", "4i", 0.0848, 0, 0.437], ["Ni", "4i", 0.1721, 0, 0.9094], ["Ni", "4i", 0.3697, 0, 0.8303], ["Ni", "4i", 0.4595, 0, 0.2707], ["Pt", "4i", 0.2786, 0, 0.3544], ["Si", "2a", 0, 0, 0]], "relaxed_in": "r²SCAN", "starting_structure": "a calculated one from the Alexandria database"}, "values": {"mean_charges_e": {"Ni": 0.08, "Pt": -0.54, "Si": 0.44}, "charges_of_unlike_sites_e": {"Ni1": 0.1, "Ni2": 0.12, "Ni3": 0.07, "Ni4": 0.04}, "mean_basin_volumes_Å3": {"Ni": 10.3, "Pt": 16.2, "Si": 10.9}}, "ground_state": {"method": "r²SCAN", "program": "our DFT code", "energy_above_hull_meV_per_atom": 45, "magnetic_order": "ferromagnetic"}, "run_times": {"this_property": ["Our DFT code, r²SCAN single point with Bader charges (11 atoms, 768 k-points, spin-polarised): 2.1 min on 16 vCPUs (AMD EPYC)."]}}